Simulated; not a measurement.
{"formula": "Hf3ZrO8", "space_group": "P1", "property": "point defect", "of": {"defect": "interstitial Hf"}, "method": {"name": "DD-RSH-CAM supercell at one k-point, with the atoms held where r²SCAN left them after a search in PBEsol, and corrected for its size", "program": "VASP 6.6.1, with our DFT code for the band gap and the permittivities, and pydefect 0.10.1 for the correction", "known_error": "This sort of defect wasn't checked systematically, but donors' levels deeper than 0.1 eV were 0.4 eV from measured ones on average, and anion vacancies' 0.2 eV."}, "notes": ["Charges from +4 to 0 were calculated, in a supercell of 96 atoms whose images lie 10.5 Å apart. There, at one mean-value k-point, away from Γ, VASP relaxed eleven defect structures with PBEsol, and then, with r²SCAN, the best at each charge that the defect held. A relaxation stops, often at its first step in the second functional, once it is predicted to gain under 4 meV more in the first or 8 meV in the second, and that gain is counted. One that runs out of steps may have up to 50 meV left. The size correction (after Kumagai and Oba) uses a static permittivity of 20 to 25 by axis.", "Each charge's spin was chosen in PBEsol, at a k-point that splits degenerate levels, so a higher one may be the true one. Only its likeliest places were calculated, so a lower one may have been missed. Only the nearest neighbours are listed, so longer bonds may be left out.", "The remaining notes are on the crystal's structure and ground state.", "The gap in r²SCAN is typically 20 to 30% too narrow, by our tests."], "caution": "Some of these results are doubtful; see the notes after them.", "structure": {"cell": {"a": 5.041, "b": 5.069, "c": 5.256, "alpha": 90.09, "beta": 90.01, "gamma": 90.15}, "sites": [["Hf", "1a", 0, 0, 0], ["Hf", "1a", 0, 0.5007, 0.4353], ["Hf", "1a", 0.5346, 0.5004, 0.9356], ["Zr", "1a", 0.5329, 0.0008, 0.4989], ["O", "1a", 0.1954, 0.1417, 0.3358], ["O", "1a", 0.2008, 0.6429, 0.1035], ["O", "1a", 0.3369, 0.1406, 0.8374], ["O", "1a", 0.3373, 0.6371, 0.6027], ["O", "1a", 0.7301, 0.2514, 0.1981], ["O", "1a", 0.7312, 0.7498, 0.2353], ["O", "1a", 0.8069, 0.2504, 0.7001], ["O", "1a", 0.8076, 0.7491, 0.7367]], "relaxed_in": "r²SCAN", "starting_structure": "an ordered model of a disordered alloy, made by putting other elements into a structure from the Materials Project or the Crystallography Open Database and relaxing it with the learned potential PET-OMat"}, "values": {"host_band_gap_eV": 6.78, "stable_charges": [4, 3, 0], "further_charges_may_be_stable": true, "transition_levels": [{"charges": "+4/+3", "above_valence_band_eV": 4.72, "below_conduction_band_eV": 2.06}, {"charges": "+3/0", "above_valence_band_eV": 5.08, "below_conduction_band_eV": 1.7}]}, "ground_state": {"method": "r²SCAN", "program": "our DFT code", "energy_above_hull_meV_per_atom": 20, "magnetic_order": "none"}, "repeats": [{"of": "the study of a defect in DD-RSH-CAM", "report": ["Our DFT code repeated one DD-RSH-CAM run for each charge that counts, on the structure that was picked from VASP's runs, with its own PAW files. Counting from the valence-band top, it has (+4/+3) at 4.77 eV (4.72 eV); (+3/0) at 5.00 eV (5.08 eV). VASP's values are in brackets. The gap, the step from the supercell's k-point to the true valence-band top and the permittivity weren't repeated. Our DFT code's orbitals weren't examined, so VASP's runs decide which states count.", "VASP finds no acceptor level, and the states that our DFT code repeated give none."], "run_times": {"this_calculation": ["Our DFT code, DD-RSH-CAM single point, 6 runs (1 k-point): from 7.6 min (96 atoms) to 27 min (97 atoms, spin-polarised, charged cell) on 16 vCPUs (AMD EPYC), summing to 90 min.", "pydefect, finite-size charge corrections, 4 runs: 2 to 3 s each on 4 vCPUs (AMD EPYC), summing to 11 s.", "Our DFT code, r²SCAN single point with band energies (12 atoms, 128 k-points, bands at 26 k-points): 20 s on 4 vCPUs (AMD EPYC).", "Together these used 24 vCPU-hours."]}}], "notes_on_the_results": {"notes": ["VASP then ran DD-RSH-CAM on five of the defect's structures and on the perfect cell, with the atoms held. Those are the states that were stable in r²SCAN or might become so, and the hybrid hasn't tested any other charge. The valence-band top is the perfect cell's highest level, moved by r²SCAN's step from its k-point to the true top, and the gap of 6.8 eV is DD-RSH-CAM's by our DFT code. These values leave out spin–orbit coupling, which narrows the ground state's gap by 0.03 eV. DD-RSH-CAM's share of exact exchange falls from 100% at short range to 21% at long range, which is the inverse of the crystal's electronic permittivity, and is half way between at 0.3 Å. Where a band edge is made of d levels whose shell isn't full, DD-RSH-CAM's gap can be far too wide: by 1 to 3 eV in the monoxides from MnO to NiO (Liu et al., 2020, J. Phys.: Condens. Matter 32, 015502). In our tests it is 0.7 eV too wide in TiO₂, whose shell is empty, and in LiCoO₂, whose cobalt has no moment, it is 6.5 eV where HSE06 gives 4.2.", "As the Fermi level rises through the gap, the defect's charge goes from +4 to +3, then 0. (+4/+3) lies 4.72 eV above the valence-band top and 2.06 eV below the conduction-band bottom. (+3/0) lies 5.08 eV above the valence-band top and 1.70 eV below the conduction-band bottom. It takes more than one electron at once (negative U), and there the charge +2 lies 0.39 eV higher and +1 lies 0.18 eV higher. No negative state was found to be stable in the gap.", "Counting from the valence-band top, the study from r²SCAN's energies, in HSE06's gap of 5.8 eV, has (+4/+3) at 4.02 eV; (+3/0) at 4.21 eV. That puts (+4/+3) 1.76 eV and (+3/0) 1.57 eV below HSE06's conduction-band bottom.", "At a charge of +4, it has 6 O at 1.99 to 2.07 Å, and one Hf atom has moved 1.0 Å away from it. At a charge of +3, with one unpaired electron and 84% of the atoms' spin on two Hf, it has 6 O at 2.00 to 2.09 Å, and one Hf atom has moved 0.8 Å away from it. At a charge of 0, it has 7 O at 2.12 to 2.39 Å, and one O atom has moved 0.7 Å away from it.", "Where Hf has a partly filled d or f shell, its levels are less sure, since its structures and spins are r²SCAN's, and a hybrid too can misplace such a shell. No run was made at a negative charge, since the search stops where PBEsol shows no level of the defect's own for more electrons, so such a state isn't ruled out."]}, "run_times": {"this_property": ["Our DFT code, r²SCAN DFPT permittivity and Born charges with their ground state (12 atoms, 90 k-points, 90-point k-mesh for the density and further k-points of its own for the field's response): 11 s on 16 vCPUs (AMD EPYC).", "Our DFT code, RPA@r²SCAN dielectric matrix at one q-point with its ground state (12 atoms, 4 k-points, 1,206 empty bands, 150 eV screening cutoff): 18 s on 16 vCPUs (Intel Xeon).", "Our DFT code, DD-RSH-CAM single point (12 atoms, 36 k-points): 51 s on 16 vCPUs (AMD EPYC).", "Our DFT code, DD-RSH-CAM's screened stand-in single point with band energies (12 atoms, 36 k-points, bands at 2 k-points): 80 s on 16 vCPUs (AMD EPYC).", "Our DFT code, r²SCAN single point (12 atoms, 90 k-points): 11 s on 4 vCPUs (AMD EPYC).", "Our DFT code, HSE06 single point with band energies (12 atoms, 36 k-points, bands at 2 k-points): 37 s on 16 vCPUs (AMD EPYC).", "Our DFT code, r²SCAN single point with band energies (12 atoms, 128 k-points, bands at 4 k-points): 13 s on 4 vCPUs (AMD EPYC).", "Our DFT code, r²SCAN DFPT Γ-point phonons, permittivity and Born charges with their ground state (12 atoms, 90 k-points, 90-point k-mesh for the density and further k-points of its own for the field's response): 76 s on 16 vCPUs (Intel Xeon).", "pydefect, finite-size charge corrections, 17 runs: 2 to 4 s each on 4 vCPUs (AMD EPYC), summing to 44 s.", "Its runs, timed or not, include those on the perfect crystal, and the semilocal search for the defect's structures."]}}